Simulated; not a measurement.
{"formula": "CsSrNpBr6", "space_group": "P-31c", "property": "Mössbauer parameters", "of": {"nucleus": "237Np"}, "method": {"name": "r²SCAN", "program": "dft", "known_error": "In our tests its isomer shifts missed 6 measured ones by 6 mm/s on average, of a range of 92."}, "notes": ["The parameters are for atoms at rest. They are calculated with harder PAW data than usual. Velocities are for the γ ray of 59.54 keV. They are calculated without the U, on the structure and in the magnetic order that r²SCAN+U gave. The coupling is eQVzz, for the ground level's tabulated quadrupole moment Q of +3886 mb (Stone, IAEA, INDC(NDS)-0833, 2021).", "The isomer shift is against NpAl₂, from the density at the nucleus by a straight line that is fitted to the measured shifts of 6 sites. So few sites, of which only one is in a metal, make the known error itself unsure. The one of Np(VI) was missed by 16 mm/s when it was left out of the fit. We haven't compared this nucleus's calculated couplings with measured ones.", "Spin–orbit coupling is left out, which can move the gradients at and beside Np. In our tests it moved some heavy elements' by next to nothing, and Bi's in Bi₂Se₃ by over half.", "The gradients are those of the magnetic state, whose order, uneven filling of the orbitals or slight distortion can give a site a gradient or an asymmetry that the structure's symmetry forbids.", "The remaining notes are on the crystal's structure and ground state.", "The ground state's moments on neptunium are the spins alone, without the orbital moments that spin–orbit coupling brings. The real moments on neptunium, and their order, may be quite different, or they may vanish.", "With spin–orbit coupling a gap in r²SCAN+U is usually too narrow, so it needn't be nearer the real one than the gap without.", "r²SCAN+U can choose the wrong magnetic order, or give one to a crystal that really has none."], "caution": "The crystal's structure or ground state is in some doubt; see the notes after the results.", "values": {"sites": {"Np": {"isomer_shift_mm_per_s": 29, "quadrupole_coupling_mm_per_s": null}}}, "structure": {"cell": {"a": 7.864, "c": 15.332}, "sites": [["Cs", "2b", 0, 0, 0], ["Sr", "2c", "1/3", "2/3", 0.25], ["Np", "2d", "2/3", "1/3", 0.25], ["Br", "12i", 0.0124, 0.3798, 0.6416]], "relaxed_in": "r²SCAN+U (U = 1 eV on Np)", "starting_structure": "a calculated one from the Alexandria database"}, "ground_state": {"method": "r²SCAN+U", "program": "dft", "energy_above_hull_meV_per_atom": 32, "magnetic_order": "ferromagnetic", "kind_of_order_is_decided_in_this_method": false}, "notes_on_the_results": {"notes": ["At Np the calculation gives a quadrupole coupling eQVzz of +8.53 mm/s, from Vzz = +4.36 along c and η = 0, with Vzz in 10²¹ V/m².", "No quadrupole coupling is given as a value, since the f shell may be partly filled, and this calculation can't be relied on for which of its orbitals are filled.", "No hyperfine field is given, since at Np it usually comes mostly from the 5f electrons' orbital moment, which needs spin–orbit coupling.", "The remaining notes are on the crystal's structure and ground state.", "The magnetic order is undecided, since the lowest states are too close to rank with confidence. The spins lie 7.9 Å or more apart and hardly couple, so they would be paramagnetic at all but the lowest temperatures.", "The electrons with a U may settle in several states, and this is the lowest that a search found in this cell."]}, "run_times": {"this_property": ["r²SCAN single point (18 atoms, 18 k-points, spin-polarised): 1.8 min on 4 vCPUs (Intel Xeon).", "r²SCAN single point (18 atoms, 75 k-points, spin-polarised): 43 s on 16 vCPUs (Intel Xeon).", "r²SCAN single point with electric field gradients (18 atoms, 75 k-points, spin-polarised, 800 eV cutoff): 3.7 min on 16 vCPUs (Intel Xeon).", "Together these used 78 vCPU-minutes."]}}